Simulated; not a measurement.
{"formula": "Sr3Ce2PuN6", "space_group": "C2/m", "property": "effective masses", "method": {"name": "r²SCAN without spin–orbit coupling or phonons, as the bare bands' conductivity masses, averaged over each edge's carriers at 300 K", "program": "The DFT code and BoltzTraP2 26.3.1", "known_error": "We have no test on magnets or on bands as narrow as its electrons', whose masses depend strongly on the functional, and whose real carriers often hop as small polarons."}, "notes": ["A carrier's mass is the harmonic mean over directions.", "The distance to the next band is the least at one k-point, among the states within 0.1 eV of the edge.", "A density-of-states mass is that of one band with both spins which would hold as many carriers.", "The moments are held in their order, which a real crystal may have lost at 300 K. Another order, even of nearly the same energy, can halve or double a heavy mass.", "In reality an actinide's 5f bands are much changed by spin–orbit coupling and by correlation, which are left out, so the figures for any edge that is made of them are only a rough guide.", "Coordinates of k are in the reciprocal axes of the conventional cell.", "The remaining notes are on the crystal's structure and ground state.", "A partly filled 5f shell has several states in r²SCAN, and a calculation can end in one that is up to 0.1 eV per atom above the lowest, with another gap and another ranking of the magnetic orders.", "r²SCAN puts the filled 5f levels of plutonium too high and the empty ones too low, so the real gap may be much wider than r²SCAN's.", "r²SCAN can choose the wrong magnetic order, or give one to a crystal that really has none."], "caution": "Some of these results are doubtful; see the notes after them.", "values": {"electron_mass_mₑ": 8.5, "electron_masses_by_direction_mₑ": {"at 6° from a": 6.6, "at 6° from the normal to the ab plane": 9.8, "along b": 10}, "electron_density_of_states_mass_mₑ": 7.9, "effective_density_of_conduction_states_at_300_K_per_cm3": 5.6e+20, "conduction_bottom_at": "near k = (0.12, 1, −0.15)", "distance_to_the_next_conduction_band_of_its_spin_eV": 0.01, "distance_to_the_conduction_bottom_of_the_other_spin_eV": 0.13, "hole_mass_mₑ": 1.4, "hole_masses_by_direction_mₑ": {"along b": 0.66, "at 19° from the normal to the bc plane": 2.0, "at 19° from c": 4.7}, "hole_density_of_states_mass_mₑ": 1.1, "effective_density_of_valence_states_at_300_K_per_cm3": 3e+19, "valence_top_at": "zone-boundary point k = (0, 1, 0)", "distance_to_the_next_valence_band_of_its_spin_eV": 0.03, "distance_to_the_valence_top_of_the_other_spin_eV": 0.69}, "structure": {"cell": {"a": 6.26, "b": 10.864, "c": 6.328, "beta": 109.08}, "sites": [["Sr", "2a", 0, 0, 0], ["Sr", "4g", 0, 0.3333, 0], ["Ce", "4h", 0, 0.1679, 0.5], ["Pu", "2d", 0, 0.5, 0.5], ["N", "4i", 0.2446, 0, 0.7035], ["N", "8j", 0.2346, 0.3348, 0.7075]], "relaxed_in": "r²SCAN", "starting_structure": "a calculated one from the Alexandria database"}, "ground_state": {"method": "r²SCAN", "program": "dft", "energy_above_hull_meV_per_atom": 7, "magnetic_order": "ferromagnetic", "kind_of_order_is_decided_in_this_method": false}, "notes_on_the_results": {"notes": ["HSE06 puts the conduction bottom at zone-boundary point k = (0, 1, 0), so the electrons' masses may differ from these.", "The gap of these bands, 0.73 eV, is well under HSE06's, 1.45, so their edges may be other states than the real ones, or have other shapes.", "The conduction band may be cerium's 4f, which r²SCAN misplaces.", "The remaining notes are on the crystal's structure and ground state.", "The ground state's moments on plutonium are the spins alone, without the orbital moments that spin–orbit coupling brings. The real moments on plutonium, and their order, may be quite different, or they may vanish.", "The magnetic order is undecided, since the lowest states are too close to rank with confidence.", "The gap depends on the order: in r²SCAN and on the same k-points, another state, with opposed spins and no net moment, has a gap that is 0.10 eV wider."]}, "run_times": {"this_property": ["r²SCAN single point with band energies, 6 runs (12 atoms, 192 k-points, spin-polarised): from 36 s (bands at 1 k-point) to 2.0 min (bands at 320 k-points) on 16 vCPUs, summing to 7.1 min.", "BoltzTraP2, band interpolation and Boltzmann transport (12 atoms, 19 bands, 596 irreducible k-points): 12 s on 4 vCPUs (AMD EPYC).", "Together these used 1.9 vCPU-hours."]}}